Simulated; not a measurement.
{"property": "energy of a planar fault", "host": "CdTe", "host_structure": "zinc-blende", "fault": "coherent twin boundary on (1 1 1)", "condition": "2×10²⁰ free holes per cm³", "series": ["The coherent twin boundary on (1 1 1) in zinc-blende CdTe, by free carriers"], "definition": "The energy is the excess over the perfect crystal, for each unit of the fault's area. The twin is a rotated one, which keeps the crystal's polarity. The carriers have a uniform background of opposite charge in place of dopants, in the neutral crystal's lattice. The smearing weakens their binding, and a deep level can draw only on the carriers of this short cell.", "method": "r²SCAN, with plane waves and PAW, in a periodic cell of 36 atoms with no vacuum, and two boundaries in its 68 Å. The stacking defines the structure, so none was searched for. The atoms and the cell relaxed along the normal, keeping the threefold symmetry. The plane waves faded out smoothly about a cutoff of 390 eV, with Gaussian smearing of 0.1 eV, and energies are taken to zero width. It was relaxed on 11×11×1 k-points, and its energy is on 22×22×2. The DFT code's search for lower electronic states ran on each final structure, and included magnetic ones. HSE06, PBEsol and LDA repeated it as single points on r²SCAN's structures, at 300, 300 and 300 eV. The structures were scaled by 0.990 for PBEsol and 0.977 for LDA, which brings the pure host to that functional's own volume. HSE06 took the coarser mesh, and its energies add r²SCAN's change from that to the finer one. There is no spin–orbit coupling, and no vibration or temperature. Neighbours are listed out to 3.46 Å, or to 1.22 times the nearest one's distance if that is more.", "known_errors": "Against measured intrinsic, I2 and single Shockley faults in 20 semiconductors, the median error was 10% (6 mJ/m²) in r²SCAN, 11% in HSE06, 18% in PBEsol and 29% in LDA. r²SCAN missed by a factor of 1.7 to 4.6 in ZnO, where it was low, and in GaN, InN, BeO, ZnS and ZnSe, where it was high. Other stackings' energies weren't checked. Cells half as long again moved 14 faults' energies by 1.2 mJ/m² (0.5%) on average, and at most by 9 (2.5%). The effect of strain or of carriers hasn't been checked against measurements.", "fault_energy_mJ_per_m2": {"r2SCAN": 4.7, "HSE06": 4.6, "PBEsol": 6.0, "LDA": 7.3}, "agreement": "The methods agree on the sign. They span 2.7, or 48% of their mean size.", "at_the_fault_r2SCAN": {"energy_for_each_cell_of_the_plane_meV": 5.5, "area_of_that_cell_ang2": 18.62, "on_the_coarser_mesh_mJ_per_m2": 4.7, "expansion_along_the_normal_ang": 0.013, "layers_by_cubic_or_hexagonal_stacking": "cccchcccccccchcccc", "nearest_inequivalent_atoms": [{"element": "Cd", "height_ang": -5.21, "stacking": "cubic", "neighbours_ang": "4 Te at 2.840", "bader_charge_e": 0.62}, {"element": "Te", "height_ang": -2.37, "stacking": "cubic", "neighbours_ang": "4 Cd at 2.841", "bader_charge_e": -0.61}, {"element": "Cd", "height_ang": -1.42, "stacking": "hexagonal", "neighbours_ang": "4 Te at 2.842", "bader_charge_e": 0.62}, {"element": "Te", "height_ang": 1.42, "stacking": "hexagonal", "neighbours_ang": "4 Cd at 2.841", "bader_charge_e": -0.61}, {"element": "Cd", "height_ang": 2.37, "stacking": "cubic", "neighbours_ang": "4 Te at 2.840", "bader_charge_e": 0.62}, {"element": "Te", "height_ang": 5.21, "stacking": "cubic", "neighbours_ang": "4 Cd at 2.840", "bader_charge_e": -0.61}]}, "perfect_crystal_r2SCAN": {"space_group": "F-43m (216)", "unstrained_cell_to_which_the_indices_refer": {"a_ang": 6.558, "b_ang": 6.558, "c_ang": 6.558, "alpha": 90.0, "beta": 90.0, "gamma": 90.0}, "bulk_modulus_at_fixed_shape_and_sites_GPa": 40, "unstrained_gap_eV": 1.17, "atoms": [{"element": "Te", "neighbours_ang": "4 Cd at 2.839", "bader_charge_e": -0.61}, {"element": "Cd", "neighbours_ang": "4 Te at 2.839", "bader_charge_e": 0.62}]}, "structure_r2SCAN": {"space_group": "P6_3mc (186)", "cell_ang": [[4.637, 0.0, 0.0], [2.318, 4.016, 0.0], [0.0, 0.0, 68.174]], "atoms_ang": ["Cd 0.000 0.000 -0.013", "Te 0.000 0.000 2.826", "Cd 4.637 2.677 3.773", "Te 4.637 2.677 6.613", "Cd 2.318 1.339 7.560", "Te 2.318 1.339 10.399", "Cd 0.000 0.000 11.346", "Te 0.000 0.000 14.185", "Cd 4.637 2.677 15.136", "Te 4.637 2.677 17.981", "Cd 0.000 0.000 18.929", "Te 0.000 0.000 21.768", "Cd 2.318 1.339 22.715", "Te 2.318 1.339 25.554", "Cd 4.637 2.677 26.501", "Te 4.637 2.677 29.341", "Cd 0.000 0.000 30.288", "Te 0.000 0.000 33.127", "Cd 2.318 1.339 34.074", "Te 2.318 1.339 36.913", "Cd 4.637 2.677 37.860", "Te 4.637 2.677 40.700", "Cd 0.000 0.000 41.647", "Te 0.000 0.000 44.486", "Cd 2.318 1.339 45.433", "Te 2.318 1.339 48.272", "Cd 4.637 2.677 49.223", "Te 4.637 2.677 52.068", "Cd 2.318 1.339 53.016", "Te 2.318 1.339 55.855", "Cd 0.000 0.000 56.802", "Te 0.000 0.000 59.641", "Cd 4.637 2.677 60.588", "Te 4.637 2.677 63.427", "Cd 2.318 1.339 64.375", "Te 2.318 1.339 67.214"]}, "notes_on_the_results": {"doubts": ["In HSE06 the DFT code warned of excitonic_instability. That is a numerical caution on a cell with little or no gap, and not a finding."]}, "run_times": ["r²SCAN relaxation of the perfect crystal, in the DFT code (2 atoms): 9 s on 8 vCPUs (AMD EPYC).", "r²SCAN relaxation of a fault, with single points of it and of the perfect crystal, in the DFT code (36 atoms): 804 s on 16 vCPUs (Intel Xeon 6975P-C).", "HSE06 single points on r²SCAN's structures, in the DFT code (36 atoms): 1,048 s on 16 vCPUs (AMD EPYC).", "PBEsol search for the perfect crystal's volume, in the DFT code (2 atoms): 4 s on 8 vCPUs (AMD EPYC).", "PBEsol single points on r²SCAN's structures, in the DFT code (36 atoms): 176 s on 16 vCPUs (AMD EPYC).", "LDA search for the perfect crystal's volume, in the DFT code (2 atoms): 3 s on 8 vCPUs (AMD EPYC).", "LDA single points on r²SCAN's structures, in the DFT code (36 atoms): 173 s on 16 vCPUs (AMD EPYC)."]}